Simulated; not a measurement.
{"formula": "Ba2CaMg3Sn4", "space_group": "P-4m2", "property": "electric field gradients and quadrupole couplings", "method": {"name": "r²SCAN", "program": "dft", "known_error": "In our tests on 74 crystals, 83 quadrupole couplings of various elements lay typically 10% from the measured ones, and within 25% four times in five, though small ones can be far off."}, "notes": ["The gradients are for atoms at rest. Vzz is the tensor's principal value of largest size. A coupling is the size of eQVzz/h, for the isotope's tabulated quadrupole moment Q (Stone, IAEA, INDC(NDS)-0833, 2021). A site's number counts its element's sites in the structure's order.", "Spin–orbit coupling is left out, which can move the gradients at and beside Sn. In our tests it moved some heavy elements' by next to nothing, and Bi's in Bi₂Se₃ by over half."], "caution": "Some of these results are doubtful; see the notes after them.", "values": {"sites": {"Ba": {"Vzz_1e21_V_per_m2": 3.89, "asymmetry": 0.71, "isotope": "137Ba", "quadrupole_coupling_size_MHz": 22.2, "highest_NQR_line_MHz": 12.0}, "Ca": {"Vzz_1e21_V_per_m2": -0.69, "asymmetry": 0.0, "isotope": "43Ca", "quadrupole_coupling_size_MHz": 0.681, "highest_NQR_line_MHz": 0.146}, "Mg1": {"Vzz_1e21_V_per_m2": 0.15, "asymmetry": 0.0, "Vzz_axis": "along c", "isotope": "25Mg", "quadrupole_coupling_size_MHz": 0.734, "highest_NQR_line_MHz": 0.22}, "Mg2": {"Vzz_1e21_V_per_m2": -0.96, "asymmetry": 0.11, "Vzz_axis": "along c (towards a neighbouring Sn)", "isotope": "25Mg", "quadrupole_coupling_size_MHz": 4.64, "highest_NQR_line_MHz": 1.39}, "Sn1": {"Vzz_1e21_V_per_m2": -25.9, "asymmetry": 0.0}, "Sn2": {"Vzz_1e21_V_per_m2": -27.5, "asymmetry": 0.0}, "Sn3": {"Vzz_1e21_V_per_m2": -10.5, "asymmetry": 0.65}}}, "structure": {"cell": {"a": 4.985, "c": 12.477}, "sites": [["Ba", "2g", 0, 0.5, 0.2614], ["Ca", "1a", 0, 0, 0], ["Mg", "1b", 0.5, 0.5, 0], ["Mg", "2g", 0, 0.5, 0.6312], ["Sn", "1c", 0.5, 0.5, 0.5], ["Sn", "1d", 0, 0, 0.5], ["Sn", "2g", 0, 0.5, 0.8554]], "relaxed_in": "r²SCAN", "starting_structure": "a calculated one from the Alexandria database"}, "ground_state": {"method": "r²SCAN", "program": "dft", "energy_above_hull_meV_per_atom": 56, "magnetic_order": "none"}, "notes_on_the_results": {"notes": ["At Ba, Ca, Sn1, Sn2 and Sn3, a coarser mesh of k-points may change the gradient by up to a quarter, or by 0.04 × 10²¹ V/m² where it is small."]}, "run_times": {"this_property": ["r²SCAN single point with electric field gradients, 2 runs (10 atoms): 14 s (600 k-points) and 26 s (1,296 k-points) on 16 vCPUs (AMD EPYC)."]}}